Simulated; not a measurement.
{"formula": "RbGd2CuSeS3", "space_group": "Cmcm", "property": "altermagnetism and spin splitting", "method": {"name": "r²SCAN", "program": "dft", "known_error": "Its classing of a given order agreed with a second analysis for all 137 antiferromagnets in our tests, so it is as sure as the calculated order and structure."}, "notes": ["The remaining notes are on the crystal's structure and ground state.", "r²SCAN can choose the wrong magnetic order, or give one to a crystal that really has none."], "structure": {"cell": {"a": 4.051, "b": 13.959, "c": 13.97}, "sites": [["Rb", "4c", 0, 0.1156, 0.25], ["Gd", "8f", 0, 0.366, 0.0576], ["Cu", "4c", 0, 0.8321, 0.25], ["Se", "4c", 0, 0.4308, 0.25], ["S", "4a", 0, 0, 0], ["S", "8f", 0, 0.257, 0.6091]], "relaxed_in": "r²SCAN", "starting_structure": "a calculated one from the Open Quantum Materials Database"}, "values": {"is_altermagnet": false, "largest_spin_moment_within_a_sphere_μB": 6.96, "best_other_order_less_best_altermagnet_meV_per_magnetic_atom": -3.4}, "ground_state": {"method": "r²SCAN", "program": "dft", "energy_above_hull_meV_per_atom": 5, "magnetic_order": "antiferromagnetic"}, "notes_on_the_results": {"notes": ["In the calculated order, spins are parallel out to 4.05 Å, and opposed in all of the Gd–Gd pairs at 4.07 Å and in all at 4.15 Å. The real crystal's pattern can be another.", "It isn't an altermagnet, since an inversion takes one spin's atoms to the other's, which makes the two spins' bands the same at every k-point. Of the orders that were searched, the best altermagnet lies 3.4 meV per Gd higher. That compares the best order of each sort on the structure and k-points of the search's rougher runs, and so leaves out what each gains by relaxing.", "The remaining notes are on the crystal's structure and ground state.", "At its size, the gap in r²SCAN is typically 20 to 40% too narrow, by our tests, and can be under half the real one."]}}